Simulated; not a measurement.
{"series": "Mo(C6H6)(CO)3* + O* → Mo(cyclo[CCHCHCHCHCH])(CO)3* + OH* (C6H6 is benzene, C6H6) on Mo(110)", "what_changes": "the layer that covers the face", "about": "These values are gathered from the members' own records, and the series may have further members that aren't given here. A pair of members is compared in the methods that have both. The methods disagree on it if two put it in opposite orders, each by more than any stated margin, and it's otherwise too close to tell if one is within that margin. Signs are counted likewise. A percentage is null where the mean size is within the margin. Agreement between methods doesn't show that they're right.", "quantities": [{"quantity": "the top above the reactants, in eV", "methods_and_checks": ["Plane-wave PAW DFT. rev-vdW-DF2 made the structures and vibrations, from starts that learned potentials proposed, and r²SCAN+rVV10, optB88-vdW and RPBE are single points on those structures. optB88-vdW is close kin to rev-vdW-DF2, so their agreement shows little. RPBE has no dispersion, so it binds large fragments too weakly, to the slab and to each other. A star marks what is adsorbed. Energies are electronic, with no zero-point energy unless they say so. PET-MAD ran with D3 dispersion. A covered cell keeps its whole layer, and no barrier to getting through that is counted. Against 15 barriers of small molecules on Ru, Rh, Ir and NiAl, derived from measurements (three are those of functionals that match molecular beams, one of them RPBE), the mean absolute error was 0.41 eV (46% of the mean size) in rev-vdW-DF2, 0.50 (55%) in r²SCAN+rVV10, 0.35 (39%) in optB88-vdW and 0.16 (18%) in RPBE. On average rev-vdW-DF2 put the 7 from the gas 0.56 eV (77%) too low, the 5 splittings on the surface 0.29 eV (31%) too low and the 3 recombinations 0.28 eV (22%) too high. In rev-vdW-DF2, 29 differences between them of over 0.2 eV (0.87 on average) were 58% off, and 86% had the right sign. So rev-vdW-DF2 missed our pass mark (0.2 eV and 25%, with differences under 50% off and 85% right in sign). RPBE met it. Trends between faces are barely tested. No measured case had a halogen, a precursor or a large ligand, or was on Mo or a silicide. That check is of clean faces. Among spectators only two values were checked, water's binding among O on Ru and CO's barrier to burning among O on Rh (with 0.44 of a layer, against the measured 0.5), and the mean absolute error was 0.18 eV (20% of the mean size) in rev-vdW-DF2, 0.33 (37%) in r²SCAN+rVV10, 0.18 (21%) in optB88-vdW and 0.27 (30%) in RPBE. These are too few for a pass."], "members": [{"member": "none", "rev-vdW-DF2": 2.45, "r²SCAN+rVV10": 2.56, "optB88-vdW": 2.55, "RPBE": 2.66}, {"member": "O*, 16 in the cell, or 9.1 a nm²", "note": "Its own record lists doubts.", "rev-vdW-DF2": 2.88, "r²SCAN+rVV10": 3.01, "optB88-vdW": 2.93, "RPBE": 3.25}], "agreement": {"margin": 0.05, "all methods but RPBE": {"on_each_member's_sign": {"agree": 2, "disagree": 0}, "on_each_pair's_order": {"agree": 1, "disagree": 0}}, "all methods": {"on_each_member's_sign": {"agree": 2, "disagree": 0}, "on_each_pair's_order": {"agree": 1, "disagree": 0}}, "r²SCAN+rVV10 against rev-vdW-DF2": {"on_each_member's_sign": {"agree": 2, "disagree": 0}, "on_each_pair's_order": {"agree": 1, "disagree": 0}, "mean_difference": 0.12, "mean_absolute_difference_as_percent_of_the_mean_size": 4.5, "mean_absolute_difference_in_changes_between_members_as_percent_of_their_mean_size": 4.7}, "optB88-vdW against rev-vdW-DF2": {"on_each_member's_sign": {"agree": 2, "disagree": 0}, "on_each_pair's_order": {"agree": 1, "disagree": 0}, "mean_difference": 0.075, "mean_absolute_difference_as_percent_of_the_mean_size": 2.8, "mean_absolute_difference_in_changes_between_members_as_percent_of_their_mean_size": 11.6}, "RPBE against rev-vdW-DF2": {"on_each_member's_sign": {"agree": 2, "disagree": 0}, "on_each_pair's_order": {"agree": 1, "disagree": 0}, "mean_difference": 0.29, "mean_absolute_difference_as_percent_of_the_mean_size": 10.9, "mean_absolute_difference_in_changes_between_members_as_percent_of_their_mean_size": 37.2}}}]}